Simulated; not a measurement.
{"formula": "SrEuTe2", "space_group": "R-3m", "property": "orbital make-up of the electronic states", "method": {"name": "r²SCAN+rVV10, with Löwdin's projections of the states", "program": "our DFT code", "known_error": "In our tests on 61 crystals, our DFT code and VASP agreed within 0.05 eV on a centre and 1 point on a share nine times in ten, but another choice of orbitals often changes a share by 10 to 60% of itself, and typically moves a centre by 0.1 eV, or by 0.3 for an early metal's d and 0.7 for a metal's p."}, "notes": ["Our DFT code projects the states on free atoms' orbitals, made orthogonal by Löwdin's method, and our own script averages over energy, so counts and shares are approximate.", "A shell's centre is the mean energy of the middle 80% of its filled states, over all its element's atoms, and its marks are the means around their 10% and 90% points. Its count includes its share of the bonds, so a formally empty shell has one too.", "Energies are from the Fermi level, and states are counted down to −12 eV, or −17 for Eu 5d, Te 5s and Te 5p. A shell may have gaps between its marks, so its centre is a mean and needn't be a level. Weight in a distant band can pull a mark far out, and the centre too.", "Densities of states are of both spins, and are converged to about 5%, except beside narrow peaks and in dips. Those at the Fermi level are averaged over about 0.1 eV, so beside a steep edge they take in its tail.", "Most metals' empty p shells aren't projected on, so their neighbours' counts and shares take in part of that weight.", "The empty d shell of Sr is projected on for the shares, and not for the counts.", "The d shells of Sr and Eu are wide enough to take in part of the neighbours' states, so their weight in the filled states and at the Fermi level can be too high.", "These states are calculated without spin–orbit coupling, which would split Eu 4f and Te 5p.", "The remaining notes are on the crystal's structure and ground state.", "r²SCAN can make the volume of a compound of divalent Eu 5% too small."], "caution": "Some of these results are doubtful; see the notes after them.", "structure": {"cell": {"a": 4.662, "c": 22.867}, "sites": [["Sr", "3a", 0, 0, 0], ["Eu", "3b", 0, 0, 0.5], ["Te", "6c", 0, 0, 0.2483]], "relaxed_in": "r²SCAN+rVV10", "starting_structure": "a calculated one from the Materials Project"}, "values": {"filled_shells": {"Eu 5d": {"electrons_per_atom": 1.4, "centre_eV": null, "lower_mark_eV": null, "upper_mark_eV": -2.5}, "Eu 4f": {"electrons_per_atom": 7.0, "centre_eV": -0.19, "lower_mark_eV": -0.2, "upper_mark_eV": -0.1}, "Te 5s": {"electrons_per_atom": 1.7, "centre_eV": -11.54, "lower_mark_eV": -11.8, "upper_mark_eV": -11.4}, "Te 5p": {"electrons_per_atom": 5.0, "centre_eV": -3.12, "lower_mark_eV": -4.1, "upper_mark_eV": -2.4}}, "states_at_the_fermi_level_per_eV_per_atom": 0.099, "mean_states_per_eV_per_atom_in_ranges_from_the_fermi_level": {"−1.5 to 0 eV": 1.17, "−0.3 to 0 eV": 5.83, "0 to 0.3 eV": 0.034, "0 to 1.5 eV": 0.22}, "shares_at_the_fermi_level_percent": {"Eu 4f": 95, "Te 5p": 2, "Eu 5d": 1, "Sr 4d": 1}, "states_at_the_fermi_level_per_eV_per_atom_of_its_element": {"Sr 4d": 0.005, "Eu 5d": 0.005, "Eu 4f": 0.38, "Te 5s": 0.0, "Te 5p": 0.004}}, "ground_state": {"method": "r²SCAN+rVV10", "program": "our DFT code", "energy_above_hull_meV_per_atom": 6, "magnetic_order": "ferromagnetic", "kind_of_order_is_decided_in_this_method": false}, "notes_on_the_results": {"notes": ["Part of Eu 5d lies far down, among the s bands, which pull its lower mark down to −11.5 eV, and can pull its centre too, which comes out at −4.38 eV, so neither is given as a value.", "Averaged over about 0.1 eV, the curve that gives the ranges' means has 0.729 at its own Fermi level, so the figures at the Fermi level depend much on how the states are smeared and sampled.", "Within 1.5 eV of the Fermi level the density of states, per eV and atom and averaged over about 0.1 eV, is highest (8.49) at −0.20 eV. It stays above half of that from −0.28 to −0.08 eV. Unaveraged, it is under 0.002, as in a gap or a very light band, from about −1.75 to −0.25 eV.", "The remaining notes are on the crystal's structure and ground state.", "The magnetic order is undecided, since the lowest states are too close to rank with confidence.", "r²SCAN puts europium's filled 4f states too high, which often closes a gap, and then makes its magnetic order unreliable. In that functional the crystal's electrons nearly fill whole bands, so the real one may well be a semiconductor.", "Spin–orbit coupling takes the ground state's density of states at the Fermi level from 0.10 to 1.10 per eV per atom. So large a change may come from a sharp peak, and is then unreliable.", "r²SCAN+rVV10 can choose the wrong magnetic order in a metal."]}, "run_times": {"this_property": ["Our DFT code, r²SCAN+rVV10 single point with density of states, 2 runs (4 atoms, 9×9×9 k-mesh, 17×17×17 k-mesh for the density of states, spin-polarised): 27 to 31 s each on 16 vCPUs (AMD EPYC).", "Of these, the runs added for the analysis of the shells (methods run: r²SCAN+rVV10) used 7.2 vCPU-minutes.", "Of these, the runs added for the analysis of the Fermi level (methods run: r²SCAN+rVV10) used 8.3 vCPU-minutes.", "A calculation may also rest on runs that weren't added for it."]}}